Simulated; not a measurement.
{"step": "SiH3SiH2SiH2* → SiH3SiH2* + SiH2*", "face": "C54-TiSi₂(131)", "about": "Part of a network of reactions for the thermal atomic layer deposition of TiSi2 on itself. The slab was cut from the crystal at rev-vdW-DF2's lattice (a = 4.805, b = 8.267, c = 8.541 Å), and is 7.5 Å thick, with its lowest 50% of atoms held and Si and Ti outermost. In rev-vdW-DF2 its surface energy is 10% above that of the lowest face that was tried, (111), at chemical potentials midway between those of the film's equilibria with its two neighbouring solids. In rev-vdW-DF2's tests of this slab with Cl, CO and an adatom, a finer k-mesh than the energies' moved an energy of adsorption by up to 0.01 eV (0.8%), a wider cell (where the site was the same) by 0.008 eV (0.5%), and more held layers by 0.01 eV (0.7%), where the percentages are of those energies' mean size. By rev-vdW-DF2's static energies this ending would take up more Si even at the film's Si-poor limit, so a lone fragment here binds to a face that would probably be partly covered. The film is taken to be this form of the crystal, though it may grow in another, or be amorphous.", "method": "Plane-wave PAW DFT in our DFT code. rev-vdW-DF2 made the structures and vibrations, from starts that learned potentials proposed, and r²SCAN+rVV10, optB88-vdW and RPBE are single points on those structures. optB88-vdW is close kin to rev-vdW-DF2, so their agreement shows little, and RPBE has no dispersion, so it binds large fragments too weakly. A star marks what is adsorbed. Each fragment is alone in its cell on a clean face, where a film that grows is crowded and rough. Energies are electronic, with no zero-point energy unless they say so. The slab is Ti24Si48, with its lowest 36 atoms held, in a cell of 1.11 nm² by 25 Å, with a dipole correction. Its k-mesh is 2×2 shifted for structures and 3×3 shifted for energies, which are extrapolated from a Gaussian smearing of 0.2 eV. Each energy had a search for lower electronic states. rev-vdW-DF2's also tested for a magnet, and the other methods have spin only where it found one. Wavenumbers are with the slab held still, so by the reduced mass the stretch of a bond to one of its atoms is too low, by up to about half where that atom is much the lighter. Reactants and products are each at their lowest found, and apart, from runs that aren't among those timed here. Atoms count as bonded within 1.22 times the sum of their covalent radii plus 0.1 Å, and hollows of different stacking aren't told apart.", "search": "The learned potential PET-MAD began 18 scans and 40 guesses with the bonds half made, and refined the lowest, which it also tried at 24 other places. Another learned potential climbed from 32 copies of the lowest tops. DFT tried 4 of the lowest paths, and a lower one may exist. Moves between sites and conformers are taken to be faster than the step. One calculator jumped between all these structures, which is the likely cause of any warning on its trajectory's energy.", "known_errors": ["Against 15 barriers of small molecules on Ru, Rh, Ir and NiAl, derived from measurements (three are those of functionals that match molecular beams, one of them RPBE), the mean absolute error was 0.41 eV (46% of the mean size) in rev-vdW-DF2, 0.50 (55%) in r²SCAN+rVV10, 0.35 (39%) in optB88-vdW and 0.16 (18%) in RPBE. On average rev-vdW-DF2 put the 7 from the gas 0.56 eV (77%) too low, the 5 splittings on the surface 0.29 eV (31%) too low and the 3 recombinations 0.28 eV (22%) too high. In rev-vdW-DF2, 29 differences between them of over 0.2 eV (0.87 on average) were 58% off, and 86% had the right sign. So rev-vdW-DF2 missed our pass mark (0.2 eV and 25%, with differences under 50% off and 85% right in sign). RPBE met it. Trends between faces are barely tested. No measured case had a halogen, a precursor or a large ligand, or was on Mo or a silicide.", "A random 162 steps were searched again on PET-MAD alone, about three times as hard and from another seed. In rev-vdW-DF2 its top was over 0.1 eV lower (about 14% of a typical barrier) in 24, and that much higher in 11. Only 10 of the lower ones were converged saddles that lead to the products, and those were at most 0.5 eV lower.", "As a test of the program alone, VASP made r²SCAN+rVV10 single points on the same structures for 1099 steps of smaller fragments without spin. Its barriers differed from our DFT code's by a mean 0.004 eV (0.6% of their mean size), and by at most 0.03."], "outcome": "The top is a saddle that was converged on DFT's forces, with a negative curvature along its mode. DFT relaxations from its two sides gave the structures before and after it. Those could stop at 0.05 eV/Å, so either may be a shelf and no true minimum.", "top_above_the_reactants_eV": {"r²SCAN+rVV10": 0.81, "optB88-vdW": 0.59, "RPBE": 0.64}, "rates": {"about": "By transition-state theory, at kT/h over the highest in free energy of the top and the two sides, with no tunnelling, diffusion or count of equivalent paths. Where two fragments meet, a constant is per site, and is to be multiplied by both coverages. The adsorbate's atoms vibrate harmonically on a rigid slab, with imaginary modes and those under 50 cm⁻¹ raised to that, which understates the entropy of what is loosely bound.", "°C": [200, 300, 400], "forward": {"rev-vdW-DF2_zero_point_change_to_the_top_eV": 0.01, "rev-vdW-DF2_prefactor_over_the_top_at_300_°C_per_s": "1.7e+13", "log10_rate_constant_per_s": {"rev-vdW-DF2": [5.2, 6.6, 7.6], "r²SCAN+rVV10": [4.4, 6.0, 7.1], "optB88-vdW": [6.8, 8.0, 8.8], "RPBE": [6.2, 7.5, 8.4], "range": [2.4, 2.0, 1.7], "range_without_RPBE": [2.4, 2.0, 1.7]}}, "backward": {"rev-vdW-DF2_zero_point_change_to_the_top_eV": 0.05, "rev-vdW-DF2_prefactor_over_the_top_at_300_°C_per_s": "5.4e+13", "log10_rate_constant_per_s": {"rev-vdW-DF2": [-3.7, -0.6, 1.6], "r²SCAN+rVV10": [-5.9, -2.4, 0.0], "optB88-vdW": [-0.8, 1.8, 3.6], "RPBE": [-1.7, 1.1, 3.0], "range": [5.1, 4.2, 3.6], "range_without_RPBE": [5.1, 4.2, 3.6]}}}, "in_rev-vdW-DF2": {"apart": {"SiH3SiH2SiH2*": "Si to 3 Si and 2 Ti; H to 1 Ti (×3); Si to 2 Ti; Si to 1 Ti", "SiH2*": "Si to 3 Si and 2 Ti; H to 1 Ti", "SiH3SiH2*": "Si to 3 Si and 2 Ti; H to 1 Ti (×3); Si to 2 Ti"}, "along_the_path": {"before": {"eV_against_the_top_on_the_structures_mesh": -0.52, "parting_Si1–Si4_Å": 2.6, "bonded": "Si to 1 Si and 1 Ti; Si to 1 Si and 2 Ti; H to 1 Ti (×2); Si to 1 Ti"}, "top": {"eV_against_the_top_on_the_structures_mesh": 0.0, "parting_Si1–Si4_Å": 3.15, "bonded": "Si to 2 Si; Si to 1 Si and 2 Ti; H to 1 Ti (×2); Si to 1 Ti"}, "after": {"eV_against_the_top_on_the_structures_mesh": -0.09, "parting_Si1–Si4_Å": 3.48, "bonded": "Si to 2 Si; Si to 1 Si and 2 Ti; H to 1 Ti (×2); Si to 1 Ti"}}, "at_the_top": {"bonds_to_the_slab_Å": {"Si1–Si(s)": [2.34, 2.46], "Si4–Ti(s)": [2.64, 2.73], "Si4–Si(s)": [2.86], "H5–Ti(s)": [1.92], "Si7–Ti(s)": [3.11], "H8–Ti(s)": [1.93]}, "own_bonds_Å": {"Si1–H2": 1.5, "Si1–H3": 1.5, "Si4–H5": 1.61, "Si4–H6": 1.51, "Si4–Si7": 2.39, "Si7–H8": 1.56, "Si7–H9": 1.5, "Si7–H10": 1.5}, "bader_charge_e": -0.6, "bader_charges_e": {"Si1": 1.21, "Si4": 0.96, "Si7": 1.73}, "work_function_eV": {"clean": 4.38, "with_it": 4.56}, "d_band_centre_of_the_bonded_atoms_when_clean_eV": 1.04, "largest_move_of_a_slab_atom_Å": 0.22, "wavenumbers_cm-1": "63i 70 93 119 175 196 212 227 291 355 380 417 441 476 555 563 619 729 809 881 910 1033 1243 1549 1882 2039 2065 2107 2117 2128", "structure_Å": "Si1 0.00 0.00 1.83; H2 -0.68 -1.18 2.46; H3 0.56 0.79 2.97; Si4 -0.35 3.13 1.79; H5 -0.46 4.74 1.81; H6 0.49 3.09 3.04; Si7 -2.54 2.66 2.63; H8 -3.83 2.26 1.86; H9 -3.09 3.89 3.30; H10 -2.51 1.56 3.65; Si(s) 1.35 -0.54 -0.01; Si(s) -1.49 0.76 0.03; Si(s) -1.83 3.12 -0.65; Ti(s) 0.67 2.11 -0.52; Ti(s) -0.19 5.00 -0.07; Ti(s) -3.91 1.83 -0.03"}}, "doubts": ["Some of these results are doubtful; see the notes after them."], "notes_on_the_results": {"doubts": ["SiH3SiH2SiH2* is 0.20 eV higher in rev-vdW-DF2 in the lowest pose found with no bond past the usual limit."]}, "run_times": ["a search for a fragment's poses with the learned potential PET-MAD (82 atoms): 600 s on 16 vCPUs (Intel Xeon).", "a search for a step's saddles with the learned potential PET-MAD (82 atoms): 1,166 s on 16 vCPUs (Intel Xeon).", "rev-vdW-DF2 search for a saddle and its ends in our DFT code, with the learned potential PET-MAD choosing the steps, 2 runs (82 atoms): 560 to 1,215 s each on 16 vCPUs (AMD EPYC, Intel Xeon).", "rev-vdW-DF2 relaxation of a slab in our DFT code (72 atoms): 31 s on 16 vCPUs (AMD EPYC).", "rev-vdW-DF2 single point on a slab in our DFT code, with a search for lower electronic states, 3 runs (72 to 82 atoms): 14 to 344 s each on 16 vCPUs (AMD EPYC, Intel Xeon).", "r²SCAN+rVV10 single point on a slab in our DFT code, with a search for lower electronic states, 2 runs (72 to 82 atoms): 85 to 104 s each on 16 vCPUs (AMD EPYC).", "optB88-vdW single point on a slab in our DFT code, with a search for lower electronic states, 2 runs (72 to 82 atoms): 31 to 39 s each on 16 vCPUs (AMD EPYC).", "RPBE single point on a slab in our DFT code, with a search for lower electronic states, 2 runs (72 to 82 atoms): 40 to 62 s each on 16 vCPUs (Intel Xeon).", "searches for saddles and their ends with a learned potential, and not DFT (82 atoms): 21 s on one shared H100.", "rev-vdW-DF2 force constants of an adsorbate by finite differences in our DFT code, 2 runs (82 atoms): 263 to 559 s each on 16 vCPUs (AMD EPYC)."]}